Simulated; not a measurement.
{"formula": "La3YIn12", "space_group": "P4/mmm", "property": "Bader charges", "method": {"name": "r²SCAN, with Bader's analysis of the density", "program": "our DFT code", "known_error": "In our tests on over 100 crystals, our DFT code's and VASP's mean charges of an element differed by 0.01 e in the median, and by about 0.3 e at most, in perchlorates, where our DFT code's match a calculation with all the electrons."}, "notes": ["Sites are numbered by element in the order of the structure's list, and are given only where an element's atoms differ by 0.05 e or more.", "A Bader charge is not an oxidation state: in a salt it's usually smaller, and in an alloy it also counts how the atoms share the space.", "Our own script averages the atoms' charges, and gives any maximum of the density on a bond between two like atoms of a non-metal or metalloid to those atoms.", "Electrons between the atoms, as in an electride, count as an atom's unless the density has a maximum there."], "structure": {"cell": {"a": 4.738, "c": 18.887}, "sites": [["La", "1a", 0, 0, 0], ["La", "2g", 0, 0, 0.2548], ["Y", "1b", 0, 0, 0.5], ["In", "1c", 0.5, 0.5, 0], ["In", "1d", 0.5, 0.5, 0.5], ["In", "2h", 0.5, 0.5, 0.2515], ["In", "4i", 0, 0.5, 0.1271], ["In", "4i", 0, 0.5, 0.3806]], "relaxed_in": "r²SCAN", "starting_structure": "a calculated one from the Alexandria database"}, "values": {"mean_charges_e": {"La": 1.22, "Y": 1.47, "In": -0.43}, "charges_of_unlike_sites_e": {"In1": -0.41, "In2": -0.47, "In3": -0.4, "In4": -0.4, "In5": -0.46}, "mean_basin_volumes_Å3": {"La": 23.7, "Y": 17.7, "In": 27.9}}, "ground_state": {"method": "r²SCAN", "program": "our DFT code", "energy_above_hull_meV_per_atom": 8, "magnetic_order": "none"}, "run_times": {"this_property": ["Our DFT code, r²SCAN single point with Bader charges (16 atoms, 512 k-points): 16 s on 16 vCPUs (AMD EPYC)."]}}